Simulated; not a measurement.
{"material": "β-AlIn₀.₅Ga₀.₅O₃/β-Al₀.₂₅Ga₁.₇₅O₃ on β-Al₀.₂₅Ga₁.₇₅O₃(−201)", "family": "junctions of β-Ga₂O₃'s alloys", "design": {"substrate": "beta-Al0.25Ga1.75O3", "face": "-201", "first": "beta-AlIn0.5Ga0.5O3", "second": "beta-Al0.25Ga1.75O3"}, "junction": "β-AlIn₀.₅Ga₀.₅O₃/β-Al₀.₂₅Ga₁.₇₅O₃ on β-Al₀.₂₅Ga₁.₇₅O₃(−201)", "structure": "β-gallia", "substrate": "β-Al₀.₂₅Ga₁.₇₅O₃", "face": "(−201)", "method": {"program": "dft", "version": "0.2.0 for most permittivities and relaxations of superlattices", "settings": "PAW at 520 eV. Each layer is relaxed in r²SCAN as a strained bulk crystal. Its band edges are those of a dielectric-dependent hybrid, which is PBE0 with its share of exact exchange set once to the inverse of the layer's electronic permittivity in r²SCAN. r²SCAN adds the shifts from a finer k-mesh and from spin–orbit coupling. The potentials at the atoms of an r²SCAN superlattice line up the two layers, whose middles are held while the interfaces relax, and the barriers are the mean of its two interfaces'."}, "check_against_measurements": {"summary": "The barrier for electrons was compared with 10 measured junctions of β-(Al,Ga)₂O₃ on β-Ga₂O₃ (Bhuiyan et al., 2020, 2021 and 2023; Wakabayashi et al., 2018), each a valence offset from photoemission plus measured gaps, with up to 52% Al, which was rounded to eighths. Its mean error was 0.07 eV in a value and 0.12 eV in a change between two junctions, but nine of the ten come from one laboratory and are uncertain by 0.15 to 0.2 eV, and four are on (100), which isn't offered here since its calculated value depends by up to 0.2 eV on where the alloy's cell is cut. The barrier for holes, on which the type of alignment rests, failed its check, and the face's effect, alloys with In or more Al, other substrates and the gaps are unchecked.", "properties": {"barrier for electrons": {"bar": "met", "least_change_taken_as_resolved": "0.2 eV"}}, "failed": {"barrier for holes": "an error in a change of 0.133 eV, against a bar of 0.06 and 0.125 for predicting no change"}}, "warnings": "An alloy is one small ordered cell, the interfaces are undoped, and the atoms don't vibrate. Whether a layer could be grown, or would relax its strain, separate or take another structure, is untested.", "definitions": "The barrier for electrons is the second layer's conduction edge less the first's, and that for holes is the first's valence edge less the second's. Of the four methods, the last is the result, and the only one that the check against measurements speaks of. The substrate only sets the lattice in the plane. Strain is positive under tension, against a lattice that in an alloy is interpolated linearly between calculated ones.", "barriers_from_the_first_layer_into_the_second_eV": {"r²SCAN": {"electrons": -0.111, "holes": 0.412}, "HSE06": {"electrons": -0.032, "holes": 0.4}, "dielectric-dependent hybrid": {"electrons": -0.082, "holes": 0.276}, "that hybrid with spin–orbit coupling": {"electrons": -0.082, "holes": 0.275}}, "calculated_alignment": "between straddling and staggered, as one barrier is under 0.1 eV", "layers": [{"material": "β-AlIn₀.₅Ga₀.₅O₃", "is_an_ordered_model_of_an_alloy": true, "strains_along_the_cell_vectors_in_the_plane_percent": [-2.08, -1.47], "principal_strains_in_the_plane_percent": [-2.08, -1.47], "strain_along_the_growth_percent": 1.89, "mean_bonds_A": {"In–O": 2.124, "Al–O": 1.964, "Al–O in tetrahedra": 1.787, "Ga–O in tetrahedra": 1.827}, "electronic_permittivity_r2scan": 3.44, "share_of_exact_exchange": 0.291, "orbitals_of_the_edges_r2scan": {"valence": {"O 2s": 0.005, "O 2p": 0.97, "Al 3p": 0.017}, "conduction": {"O 2s": 0.264, "O 2p": 0.139, "In 5s": 0.231, "In 5p": 0.026, "Al 3s": 0.101, "Al 3p": 0.01, "Ga 4s": 0.227}}, "gap_eV": {"r²SCAN": 2.899, "HSE06": 3.973, "dielectric-dependent hybrid": 5.112, "that hybrid with spin–orbit coupling": 5.113}, "structure_before_relaxing_A": {"symbols": ["O", "O", "O", "O", "O", "O", "O", "O", "O", "O", "O", "O", "In", "Al", "In", "Al", "Al", "Ga", "Al", "Ga"], "cell": [[14.667511, 0.0, 0.0], [0.0, 3.023, 0.0], [3.478483, 0.0, 4.743083]], "positions": [[3.29231, 0.0, 1.029249], [10.626066, 1.5115, 1.029249], [13.012638, 0.0, 1.043478], [5.678883, 1.5115, 1.043478], [8.196884, 0.0, 1.256917], [15.530639, 1.5115, 1.256917], [9.949111, 0.0, 3.486166], [2.615355, 1.5115, 3.486166], [5.133356, 0.0, 3.699605], [12.467112, 1.5115, 3.699605], [14.853684, 0.0, 3.713834], [7.519928, 1.5115, 3.713834], [5.007825, 0.0, 0.028458], [12.34158, 1.5115, 0.028458], [13.138169, 0.0, 4.714625], [5.804414, 1.5115, 4.714625], [14.686651, 0.0, 1.826087], [7.352896, 1.5115, 1.826087], [3.459343, 0.0, 2.916996], [10.793099, 1.5115, 2.916996]]}, "structure_after_relaxing_A": {"symbols": ["O", "O", "O", "O", "O", "O", "O", "O", "O", "O", "O", "O", "In", "Al", "In", "Al", "Al", "Ga", "Al", "Ga"], "cell": [[14.667511, 0.0, 0.0], [0.0, 3.023, 0.0], [3.410582, 0.0, 4.781053]], "positions": [[3.070909, 0.0, 1.156009], [10.854895, 1.5115, 0.980172], [13.163554, 0.0, 0.889888], [5.595485, 1.5115, 1.302881], [8.111437, 0.0, 1.350927], [15.43543, 1.5115, 1.303091], [9.966657, 0.0, 3.430126], [2.642664, 1.5115, 3.477961], [4.914539, -0.0, 3.891165], [12.482609, 1.5115, 3.478172], [15.007185, 0.0, 3.625044], [7.223199, 1.5115, 3.800881], [4.938526, -0.0, 0.053369], [12.533112, 1.5115, -0.076389], [13.139568, 0.0, 4.727683], [5.544982, 1.5115, 4.857441], [14.689523, 0.0, 1.824412], [7.261691, 1.5115, 1.96522], [3.388571, 0.0, 2.956641], [10.816402, 1.5115, 2.815833]]}}, {"material": "β-Al₀.₂₅Ga₁.₇₅O₃", "is_an_ordered_model_of_an_alloy": true, "strains_along_the_cell_vectors_in_the_plane_percent": [0.0, 0.0], "principal_strains_in_the_plane_percent": [0.0, 0.0], "strain_along_the_growth_percent": -0.02, "mean_bonds_A": {"Al–O": 1.944, "Ga–O": 1.994, "Ga–O in tetrahedra": 1.844}, "electronic_permittivity_r2scan": 3.66, "share_of_exact_exchange": 0.273, "orbitals_of_the_edges_r2scan": {"valence": {"O 2p": 0.985, "Ga 4p": 0.006, "Ga 3d": 0.006}, "conduction": {"O 2s": 0.314, "O 2p": 0.026, "Al 3s": 0.04, "Ga 4s": 0.607, "Ga 4p": 0.013}}, "gap_eV": {"r²SCAN": 3.2, "HSE06": 4.341, "dielectric-dependent hybrid": 5.305, "that hybrid with spin–orbit coupling": 5.306}, "structure_before_relaxing_A": {"symbols": ["O", "O", "O", "O", "O", "O", "O", "O", "O", "O", "O", "O", "Al", "Ga", "Ga", "Ga", "Ga", "Ga", "Ga", "Ga"], "cell": [[14.667511, 0.0, 0.0], [0.0, 3.023, 0.0], [3.412467, 0.0, 4.671327]], "positions": [[3.277985, 0.0, 1.013678], [10.61174, 1.5115, 1.013678], [12.998115, 0.0, 1.027692], [5.664359, 1.5115, 1.027692], [8.179389, 0.0, 1.237902], [15.513145, 1.5115, 1.237902], [9.900589, 0.0, 3.433425], [2.566833, 1.5115, 3.433425], [5.081864, 0.0, 3.643635], [12.415619, 1.5115, 3.643635], [14.801993, 0.0, 3.657649], [7.468238, 1.5115, 3.657649], [5.007429, 0.0, 0.028028], [12.341184, 1.5115, 0.028028], [13.07255, 0.0, 4.643299], [5.738794, 1.5115, 4.643299], [14.661235, 0.0, 1.798461], [7.327479, 1.5115, 1.798461], [3.418743, 0.0, 2.872866], [10.752499, 1.5115, 2.872866]]}, "structure_after_relaxing_A": {"symbols": ["O", "O", "O", "O", "O", "O", "O", "O", "O", "O", "O", "O", "Al", "Ga", "Ga", "Ga", "Ga", "Ga", "Ga", "Ga"], "cell": [[14.667511, 0.0, 0.0], [0.0, 3.023, 0.0], [3.418365, 0.0, 4.670332]], "positions": [[3.348426, 0.0, 0.992614], [10.602073, 1.5115, 1.027142], [13.016081, 0.0, 1.026206], [5.652694, 1.5115, 0.965812], [8.155614, -0.0, 1.240711], [15.542007, 1.5115, 1.22541], [9.848646, -0.0, 3.478778], [2.58586, 1.5115, 3.43336], [5.116913, 0.0, 3.625175], [12.385878, 1.5115, 3.645268], [14.798627, 0.0, 3.661733], [7.510431, 1.5115, 3.672366], [5.010356, -0.0, 0.008411], [12.346613, 1.5115, 0.019455], [13.047528, -0.0, 4.664963], [5.772477, 1.5115, 4.653606], [14.671639, 0.0, 1.803417], [7.281745, 1.5115, 1.811604], [3.452459, 0.0, 2.855527], [10.712692, 1.5115, 2.891764]]}}], "superlattice": {"thicknesses_A": {"β-Al₀.₂₅Ga₁.₇₅O₃": 14.0, "β-AlIn₀.₅Ga₀.₅O₃": 14.3}, "atoms_held": [1, 4, 7, 10, 13, 16, 19, 22, 25, 28, 31, 34, 37, 40, 43, 46, 49, 52, 55, 58, 61, 64, 67, 70, 73, 76, 79, 82, 85, 88, 91, 94, 97, 100, 103, 106, 109, 112, 115, 118], "structure_before_relaxing_A": {"symbols": ["O", "O", "O", "O", "O", "O", "O", "O", "O", "O", "O", "O", "O", "O", "O", "O", "O", "O", "O", "O", "O", "O", "O", "O", "O", "O", "O", "O", "O", "O", "O", "O", "O", "O", "O", "O", "Al", "Al", "Al", "Ga", "Ga", "Ga", "Ga", "Ga", "Ga", "Ga", "Ga", "Ga", "Ga", "Ga", "Ga", "Ga", "Ga", "Ga", "Ga", "Ga", "Ga", "Ga", "Ga", "Ga", "O", "O", "O", "O", "O", "O", "O", "O", "O", "O", "O", "O", "O", "O", "O", "O", "O", "O", "O", "O", "O", "O", "O", "O", "O", "O", "O", "O", "O", "O", "O", "O", "O", "O", "O", "O", "In", "In", "In", "Al", "Al", "Al", "In", "In", "In", "Al", "Al", "Al", "Al", "Al", "Al", "Ga", "Ga", "Ga", "Al", "Al", "Al", "Ga", "Ga", "Ga"], "cell": [[14.667511, 0.0, 0.0], [0.0, 3.023, 0.0], [5.81933, 0.0, 28.354155]], "positions": [[3.348426, 0.0, 0.992614], [6.766791, 0.0, 5.662946], [10.185156, 0.0, 10.333278], [10.602073, 1.5115, 1.027142], [14.020438, 1.5115, 5.697474], [2.771292, 1.5115, 10.367806], [13.016081, 0.0, 1.026206], [1.766935, 0.0, 5.696538], [5.1853, 0.0, 10.36687], [5.652694, 1.5115, 0.965812], [9.071059, 1.5115, 5.636144], [12.489424, 1.5115, 10.306476], [8.155614, 0.0, 1.240711], [11.573979, 0.0, 5.911043], [14.992344, 0.0, 10.581375], [0.874496, 1.5115, 1.22541], [4.292861, 1.5115, 5.895742], [7.711226, 1.5115, 10.566074], [9.848646, 0.0, 3.478778], [13.267011, 0.0, 8.14911], [16.685376, 0.0, 12.819442], [2.58586, 1.5115, 3.43336], [6.004225, 1.5115, 8.103692], [9.42259, 1.5115, 12.774024], [5.116913, 0.0, 3.625175], [8.535278, 0.0, 8.295507], [11.953643, 0.0, 12.965839], [12.385878, 1.5115, 3.645268], [15.804243, 1.5115, 8.3156], [4.555097, 1.5115, 12.985932], [14.798627, 0.0, 3.661733], [3.549481, 0.0, 8.332065], [6.967846, 0.0, 13.002397], [7.510431, 1.5115, 3.672366], [10.928796, 1.5115, 8.342698], [14.347161, 1.5115, 13.01303], [5.010356, 0.0, 0.008411], [8.428721, 0.0, 4.678743], [11.847086, 0.0, 9.349075], [12.346613, 1.5115, 0.019455], [1.097467, 1.5115, 4.689787], [4.515832, 1.5115, 9.360119], [13.047528, 0.0, 4.664963], [16.465893, 0.0, 9.335295], [5.216747, 0.0, 14.005627], [5.772477, 1.5115, 4.653606], [9.190842, 1.5115, 9.323938], [12.609207, 1.5115, 13.99427], [14.671639, 0.0, 1.803417], [3.422493, 0.0, 6.473749], [6.840858, 0.0, 11.144081], [7.281745, 1.5115, 1.811604], [10.70011, 1.5115, 6.481936], [14.118475, 1.5115, 11.152268], [3.452459, 0.0, 2.855527], [6.870824, 0.0, 7.525859], [10.289189, 0.0, 12.196191], [10.712692, 1.5115, 2.891764], [14.131057, 1.5115, 7.562096], [2.881911, 1.5115, 12.232428], [13.326004, 0.0, 15.167005], [16.736586, 0.0, 19.948058], [5.479657, 0.0, 24.729111], [6.442479, 1.5115, 14.991168], [9.853061, 1.5115, 19.772221], [13.263643, 1.5115, 24.553274], [8.751138, 0.0, 14.900884], [12.16172, 0.0, 19.681937], [15.572302, 0.0, 24.46299], [15.85058, 1.5115, 15.313877], [4.593651, 1.5115, 20.09493], [8.004233, 1.5115, 24.875983], [3.699021, 0.0, 15.361923], [7.109603, 0.0, 20.142976], [10.520185, 0.0, 24.924029], [11.023014, 1.5115, 15.314087], [14.433596, 1.5115, 20.09514], [17.844178, 1.5115, 24.876193], [5.554241, 0.0, 17.441122], [8.964823, 0.0, 22.222175], [12.375405, 0.0, 27.003228], [12.897759, 1.5115, 17.488957], [16.308341, 1.5115, 22.27001], [19.718923, 1.5115, 27.051063], [15.169634, 0.0, 17.902161], [18.580216, 0.0, 22.683214], [7.323287, 0.0, 27.464267], [8.070193, 1.5115, 17.489168], [11.480775, 1.5115, 22.270221], [14.891357, 1.5115, 27.051274], [10.594769, 0.0, 17.63604], [14.005351, 0.0, 22.417093], [17.415933, 0.0, 27.198146], [17.478294, 1.5115, 17.811877], [6.221365, 1.5115, 22.59293], [9.631947, 1.5115, 27.373983], [15.193621, 0.0, 14.064365], [3.936692, 0.0, 18.845418], [7.347274, 0.0, 23.626471], [8.120696, 1.5115, 13.934607], [11.531278, 1.5115, 18.71566], [14.94186, 1.5115, 23.496713], [8.727152, 0.0, 18.738679], [12.137734, 0.0, 23.519732], [15.548316, 0.0, 28.300785], [15.800077, 1.5115, 18.868437], [19.210659, 1.5115, 23.64949], [2.1344, 1.5115, 0.076388], [10.277107, 0.0, 15.835408], [13.687689, 0.0, 20.616461], [17.098271, 0.0, 25.397514], [17.516786, 1.5115, 15.976216], [6.259857, 1.5115, 20.757269], [9.670439, 1.5115, 25.538322], [13.643666, 0.0, 16.967637], [17.054248, 0.0, 21.74869], [5.797319, 0.0, 26.529743], [6.403986, 1.5115, 16.826829], [9.814568, 1.5115, 21.607882], [13.22515, 1.5115, 26.388935]]}, "structure_after_relaxing_A": {"symbols": ["O", "O", "O", "O", "O", "O", "O", "O", "O", "O", "O", "O", "O", "O", "O", "O", "O", "O", "O", "O", "O", "O", "O", "O", "O", "O", "O", "O", "O", "O", "O", "O", "O", "O", "O", "O", "Al", "Al", "Al", "Ga", "Ga", "Ga", "Ga", "Ga", "Ga", "Ga", "Ga", "Ga", "Ga", "Ga", "Ga", "Ga", "Ga", "Ga", "Ga", "Ga", "Ga", "Ga", "Ga", "Ga", "O", "O", "O", "O", "O", "O", "O", "O", "O", "O", "O", "O", "O", "O", "O", "O", "O", "O", "O", "O", "O", "O", "O", "O", "O", "O", "O", "O", "O", "O", "O", "O", "O", "O", "O", "O", "In", "In", "In", "Al", "Al", "Al", "In", "In", "In", "Al", "Al", "Al", "Al", "Al", "Al", "Ga", "Ga", "Ga", "Al", "Al", "Al", "Ga", "Ga", "Ga"], "cell": [[14.667511, 0.0, 0.0], [0.0, 3.023, 0.0], [5.81933, 0.0, 28.354155]], "positions": [[3.257195, -0.0, 0.953281], [6.766791, 0.0, 5.662946], [10.178412, -0.0, 10.344174], [10.744464, 1.5115, 1.04286], [14.020438, 1.5115, 5.697474], [2.7919, 1.5115, 10.326226], [13.098328, 0.0, 0.919594], [1.766935, 0.0, 5.696538], [5.182293, -0.0, 10.394761], [5.561653, 1.5115, 0.942981], [9.071059, 1.5115, 5.636144], [12.472928, 1.5115, 10.292565], [7.993001, -0.0, 1.277121], [11.573979, 0.0, 5.911043], [15.007006, -0.0, 10.615834], [0.933462, 1.5115, 1.2231], [4.292861, 1.5115, 5.895742], [7.694744, 1.5115, 10.547646], [9.841678, 0.0, 3.452491], [13.267011, 0.0, 8.14911], [16.911927, 0.0, 12.755657], [2.601269, 1.5115, 3.446788], [6.004225, 1.5115, 8.103692], [9.359809, 1.5115, 12.772114], [5.116335, 0.0, 3.593698], [8.535278, 0.0, 8.295507], [11.84239, -0.0, 13.08585], [12.399984, 1.5115, 3.654153], [15.804243, 1.5115, 8.3156], [4.691526, 1.5115, 12.993266], [14.803643, 0.0, 3.647345], [3.549481, 0.0, 8.332065], [7.073071, 0.0, 13.029561], [7.497146, 1.5115, 3.696062], [10.928796, 1.5115, 8.342698], [14.15153, 1.5115, 12.984824], [4.920734, -0.0, 0.000372], [8.428721, 0.0, 4.678743], [11.830639, -0.0, 9.343241], [12.460199, 1.5115, -0.113155], [1.097467, 1.5115, 4.689787], [4.530651, 1.5115, 9.346391], [13.06178, 0.0, 4.663854], [16.465893, 0.0, 9.335295], [5.331715, 0.0, 14.007245], [5.759831, 1.5115, 4.655206], [9.190842, 1.5115, 9.323938], [12.458773, 1.5115, 14.137733], [14.714868, 0.0, 1.771415], [3.422493, 0.0, 6.473749], [6.856189, -0.0, 11.178603], [7.146617, 1.5115, 1.86177], [10.70011, 1.5115, 6.481936], [14.089425, 1.5115, 11.129242], [3.433574, 0.0, 2.813555], [6.870824, 0.0, 7.525859], [10.237141, -0.0, 12.220663], [10.738189, 1.5115, 2.900925], [14.131057, 1.5115, 7.562096], [3.070063, 1.5115, 12.155683], [13.406302, 0.0, 15.209526], [16.736586, 0.0, 19.948058], [5.480913, 0.0, 24.713883], [6.317644, 1.5115, 14.995429], [9.853061, 1.5115, 19.772221], [13.218999, 1.5115, 24.612277], [8.678634, -0.0, 14.987627], [12.16172, 0.0, 19.681937], [15.55897, -0.0, 24.449274], [15.960116, 1.5115, 15.288369], [4.593651, 1.5115, 20.09493], [8.005715, 1.5115, 24.894693], [3.869101, 0.0, 15.334851], [7.109603, 0.0, 20.142976], [10.48384, -0.0, 24.86375], [10.966935, 1.5115, 15.338909], [14.433596, 1.5115, 20.09514], [17.842987, 1.5115, 24.879172], [5.588503, -0.0, 17.500276], [8.964823, 0.0, 22.222175], [12.147329, -0.0, 27.070174], [12.899933, 1.5115, 17.492201], [16.308341, 1.5115, 22.27001], [19.780378, 1.5115, 27.033291], [15.183774, 0.0, 17.92], [18.580216, 0.0, 22.683214], [7.422083, 0.0, 27.369479], [8.074843, 1.5115, 17.475629], [11.480775, 1.5115, 22.270221], [14.736223, 1.5115, 27.092647], [10.596264, -0.0, 17.655216], [14.005351, 0.0, 22.417093], [17.320516, -0.0, 27.168393], [17.507858, 1.5115, 17.773462], [6.221365, 1.5115, 22.59293], [9.804857, 1.5115, 27.382784], [15.256853, 0.0, 14.051016], [3.936692, 0.0, 18.845418], [7.363615, 0.0, 23.626856], [8.018613, 1.5115, 14.050919], [11.531278, 1.5115, 18.71566], [14.924247, 1.5115, 23.502333], [8.713852, -0.0, 18.744073], [12.137734, 0.0, 23.519732], [15.457941, -0.0, 28.319895], [15.81804, 1.5115, 18.870643], [19.210659, 1.5115, 23.64949], [2.276647, 1.5115, -0.052896], [10.229348, -0.0, 15.879818], [13.687689, 0.0, 20.616461], [17.076898, -0.0, 25.363528], [17.644849, 1.5115, 15.918273], [6.259857, 1.5115, 20.757269], [9.693318, 1.5115, 25.543648], [13.665508, -0.0, 17.009706], [17.054248, 0.0, 21.74869], [5.8549, 0.0, 26.492193], [6.387393, 1.5115, 16.833364], [9.814568, 1.5115, 21.607882], [13.044236, 1.5115, 26.474294]]}}, "run_times": ["r²SCAN relaxation of a strained layer in the DFT code (20 atoms): 40 s on 16 vCPUs (Intel Xeon).", "r²SCAN bands and permittivity of a strained layer in the DFT code (20 atoms): 69 s on 16 vCPUs (Intel Xeon).", "r²SCAN, HSE06, dielectric-dependent hybrid and spin–orbit levels of a strained layer in the DFT code (20 atoms): 44 s on 16 vCPUs (AMD EPYC).", "r²SCAN relaxation of a strained layer in the DFT code (20 atoms): 23 s on 16 vCPUs (AMD EPYC).", "r²SCAN bands and permittivity of a strained layer in the DFT code (20 atoms): 170 s on 16 vCPUs (AMD EPYC).", "r²SCAN, HSE06, dielectric-dependent hybrid and spin–orbit levels of a strained layer in the DFT code (20 atoms): 83 s on 16 vCPUs (AMD EPYC).", "r²SCAN relaxation of the superlattice (120 atoms): 73 s on 16 vCPUs (AMD EPYC)."]}